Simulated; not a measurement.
{"formula": "NaMgNpBr6", "space_group": "P-31c", "property": "magnetic ground state among collinear orders", "method": {"name": "r²SCAN+rVV10", "program": "dft", "known_error": "On compounds of Ce, Yb and the actinides in our tests, it told rightly whether a magnet has a net moment or is an antiferromagnet in 29 of 41, and gave moments to 30 of 43 that have no magnetic order."}, "notes": ["The moments are spins alone, and a site's is that within a sphere whose radius is about 0.4 of its atom's shortest bond.", "The values with spin–orbit coupling rest on a further run, with no atom moved and the spins started along c. All the others leave it out. A small change in an actinide's spin doesn't show that the coupling matters little.", "A partly filled 5f shell has several states in r²SCAN, and a calculation can end in one that is up to 0.1 eV per atom above the lowest, with another gap and another ranking of the magnetic orders.", "The moments on neptunium are the spins alone, without the orbital moment, which opposes the spin and is usually as large or larger. The real moments on neptunium, and their order, may be quite different, or they may vanish.", "r²SCAN puts the filled 5f levels of neptunium too high and the empty ones too low, so the real gap may be much wider than r²SCAN's, as it was by 1.5 to 2 eV in our tests of three dioxides.", "With spin–orbit coupling a gap in r²SCAN+rVV10 is usually too narrow, so it needn't be nearer the real one than the gap without."], "caution": "Some of these results are doubtful; see the notes after them.", "values": {"magnetic_order": "ferromagnetic", "kind_of_order_is_decided_in_this_method": false, "net_moment_μB_per_formula_unit": 4.0, "magnetisation_T": 0.17, "site_moments_μB": {"Np": 3.76}, "with_spin_orbit": {"sizes_of_spin_moments_μB": {"Np": 3.63}, "net_spin_moment_μB_per_formula_unit": 3.88}, "without_it_on_the_same_k_points": {"sizes_of_spin_moments_μB": {"Np": 3.76}, "net_spin_moment_μB_per_formula_unit": 4.0}, "list_of_orders": [{"order": "spins opposed in 2/3 of the Np–Np pairs at 7.11 Å and 1/3 at 7.55 Å", "energy_meV_per_magnetic_atom": -0.2}, {"order": "spins opposed in 2/3 of the Np–Np pairs at 7.11 Å and 2/3 at 7.55 Å", "energy_meV_per_magnetic_atom": -0.1}, {"order": "spins opposed in none of the Np–Np pairs at 7.11 Å and all at 7.55 Å", "energy_meV_per_magnetic_atom": 0.0}, {"order": "spins opposed in 2/3 of the Np–Np pairs at 7.11 Å and half at 7.55 Å", "energy_meV_per_magnetic_atom": 0.0}, {"order": "parallel spins", "energy_meV_per_magnetic_atom": 0}]}, "structure": {"cell": {"a": 7.106, "c": 12.683}, "sites": [["Na", "2b", 0, 0, 0], ["Mg", "2c", "1/3", "2/3", 0.25], ["Np", "2d", "2/3", "1/3", 0.25], ["Br", "12i", 0.0244, 0.3609, 0.1281]], "relaxed_in": "r²SCAN+rVV10", "starting_structure": "a calculated one from the Alexandria database"}, "ground_state": {"method": "r²SCAN+rVV10", "program": "dft", "energy_above_hull_meV_per_atom": 55}, "notes_on_the_results": {"notes": ["By their coarse meshes of k-points, the list's energies can be several meV off.", "The magnetic order is undecided, since the lowest states are too close to rank with confidence. One of them has opposed spins and no net moment, and the values are for another. The spins lie 7.1 Å or more apart and hardly couple, so they would be paramagnetic at all but the lowest temperatures.", "This is the lowest state found from six collinear starts. The list's distances and energies, per Np, are from rougher runs with fewer k-points, on the structure relaxed from parallel spins. The differences below zero are too small for those runs to tell, and the lowest had no final run. In the rougher runs, an opposed order at −0.2 meV per Np has a gap in r²SCAN+rVV10 that is 0.05 eV wider than parallel spins'. The list leaves out further states, from +0.2 up."]}}